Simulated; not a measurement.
{"formula": "Si2Se3S", "space_group": "Cm", "property": "electric field gradients and quadrupole couplings", "method": {"name": "r²SCAN+rVV10", "program": "dft", "known_error": "In our tests on 74 crystals, 83 quadrupole couplings of various elements lay typically 10% from the measured ones, and within 25% four times in five, though small ones can be far off."}, "notes": ["The gradients are for atoms at rest. Vzz is the tensor's principal value of largest size. A coupling is the size of eQVzz/h, for the isotope's tabulated quadrupole moment Q (Stone, IAEA, INDC(NDS)-0833, 2021). A site's number counts its element's sites in the structure's order.", "The remaining notes are on the crystal's structure and ground state.", "The gap in r²SCAN+rVV10 is typically 20 to 30% too narrow, by our tests."], "caution": "Some of these results are doubtful; see the notes after them.", "values": {"sites": {"Si": {"Vzz_1e21_V_per_m2": 0.29, "asymmetry": 0.85}, "Se1": {"Vzz_1e21_V_per_m2": -31.8, "asymmetry": 0.42}, "Se2": {"Vzz_1e21_V_per_m2": -32.2, "asymmetry": 0.46}, "Se3": {"Vzz_1e21_V_per_m2": -32.0, "asymmetry": 0.47}, "S": {"Vzz_1e21_V_per_m2": -12.8, "asymmetry": 0.68, "Vzz_axis": "at 90° to its shortest bond (to Si)", "isotope": "33S", "quadrupole_coupling_size_MHz": 21.4, "highest_NQR_line_MHz": 11.5}}}, "structure": {"cell": {"a": 11.294, "b": 5.759, "c": 5.855, "beta": 121.01}, "sites": [["Si", "4b", 0, 0.2467, 0], ["Se", "2a", 0.1248, 0, 0.3472], ["Se", "2a", 0.3727, 0, 0.0863], ["Se", "2a", 0.6225, 0, 0.9012], ["S", "2a", 0.8865, 0, 0.6876]], "relaxed_in": "r²SCAN+rVV10", "starting_structure": "a calculated one from the Open Quantum Materials Database"}, "ground_state": {"method": "r²SCAN+rVV10", "program": "dft", "energy_above_hull_meV_per_atom": 17, "magnetic_order": "none"}, "notes_on_the_results": {"notes": ["By Löwdin's projections, S's p orbital along the axis of Vzz holds 1.76 electrons, and the two across it 1.39 each on average. These counts move charge from anions to cations, so they compare only between sites with like neighbours, and to about 0.03 electron. They can explain a change of tens of percent in a gradient, but no smaller one.", "Where the asymmetry is near 1, Vzz's sign and axis say little."]}, "run_times": {"this_property": ["r²SCAN+rVV10 single point with electric field gradients (6 atoms, 245 k-points): 24 s on 4 vCPUs (Intel Xeon).", "r²SCAN+rVV10 single point (6 atoms, 245 k-points): 18 s on 4 vCPUs (AMD EPYC).", "Together these used 2.8 vCPU-minutes."]}}